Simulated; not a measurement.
{"formula": "Fr2Fe3S4", "space_group": "Ibam", "property": "relaxed structure and formation energy", "method": {"name": "r²SCAN+rVV10", "program": "dft", "known_error": "On compounds with a large volume per atom in our tests, it missed measured formation enthalpies by 0.06 eV per atom and volumes by 1.7% on average."}, "notes": ["DFT took every step of the relaxation. No distortion of lower symmetry was looked for, except any that an order of spins or orbitals brings, so the crystal may be unstable against one.", "The values with spin–orbit coupling rest on a further run, with no atom moved and the spins started along c. All the others leave it out.", "The hull is built from a list of measured and predicted phases of these elements, in the same method. Most of those were relaxed by a learned potential and then loosely by DFT, which in a few left the potential's cell as it was.", "A label such as Fe1 counts that element's sites, in the structure's order.", "Our list of phases has no other structure of this formula, so none was compared.", "Nearly all the compounds of Fr from which the hull is built are copies of like elements' compounds, so a missing competing phase is likelier than usual.", "Francium has no stable isotope, so this crystal is radioactive.", "Its gap is called direct or indirect in the zone of the magnetic cell, which is twice as large as the crystal's primitive cell and folds its bands.", "r²SCAN's large moments can open a gap in a chalcogenide or pnictide of Fe, Co or Ni that is really a metal, as FeSe is, though a real gap may also be over twice as wide.", "r²SCAN+rVV10 can choose the wrong magnetic order, or give one to a crystal that really has none.", "r²SCAN puts the magnetic metals Cr, Fe and Co too low in energy beside many of their compounds, so this crystal's energy above the hull may be too high."], "caution": "Some of these results are doubtful; see the notes after them.", "values": {"formation_energy_eV_per_atom": -0.926, "energy_above_hull_meV_per_atom": 18, "band_gap_eV": 0.53, "gap_is_direct": false, "least_direct_gap_eV": 0.6, "density_g_per_cm3": 5.51, "volume_Å3_per_atom": 24.83, "magnetic_order": "antiferromagnetic", "kind_of_order_is_decided_in_this_method": false, "net_moment_μB_per_formula_unit": 0.0, "formation_energy_with_spin_orbit_eV_per_atom": -0.928, "band_gap_with_spin_orbit_eV": 0.53, "dimensions_of_bonding": 3, "is_polar": false, "nearest_neighbours_Å": {"Fe–S": 2.32, "Fr–S": 3.59}, "neighbours": {"Fr": "8 S at 3.59 to 3.65 Å [FrS₈ cube]", "Fe1": "4 S at 2.33 Å and 2 Fe at 2.91 Å [FeS₄ tetrahedron, angles 102 to 115°]", "Fe2": "4 S at 2.32 Å and 3 Fe (2 at 2.81 and 1 at 2.91 Å) [FeS₄ tetrahedron, angles 103 to 115°]", "S": "3 Fe (2 at 2.32 and 1 at 2.33 Å) and 4 Fr at 3.59 to 3.65 Å"}, "shortest_distances_of_other_pairs_Å": {"Fr–Fr": 3.85}, "lowest_mixture_of_other_formulas": [{"formula": "FrFeS2", "space_group": "Immm", "share_of_atoms": 0.889, "formation_energy_eV_per_atom": -1.063, "structure_is_by_analogy": true}, {"formula": "Fe", "share_of_atoms": 0.111}], "energy_above_that_mixture_meV_per_atom": 18}, "structure": {"cell": {"a": 5.601, "b": 11.302, "c": 14.124}, "sites": [["Fr", "8j", 0.2403, 0.378, 0], ["Fe", "4a", 0, 0, 0.25], ["Fe", "8g", 0, 0.2578, 0.25], ["S", "16k", 0.2336, 0.1297, 0.1617]], "relaxed_in": "r²SCAN+rVV10", "before_relaxation": {"source": "a guess, made by putting other elements into another crystal's structure, with its cell estimated from like compounds, by learned potentials and a fit to DFT's volumes", "space_group": "Ibam", "cell": {"a": 5.657, "b": 11.183, "c": 14.492}, "sites": [["Fr", "8j", 0.2349, 0.3755, 0], ["Fe", "4a", 0, 0, 0.25], ["Fe", "8g", 0, 0.2625, 0.25], ["S", "16k", 0.2271, 0.1305, 0.1571]]}}, "notes_on_the_results": {"notes": ["Through its 4 S, Fe1 shares edges with 2 Fe, and corners with 4 Fe (Fe–S–Fe 115°). Through its 4 S, Fe2 shares edges with 3 Fe, and corners with 2 Fe (Fe–S–Fe 115°). That count leaves out Fr.", "The formation energy is relative to bcc Fr (a calculated form, as the solid has never been made), ferromagnetic bcc Fe and orthorhombic S₈.", "The relaxed crystal is itself among the listed phases, one built by analogy with a form of Cs₂Mn₃S₄.", "The magnetic order is undecided, since the lowest states are too close to rank with confidence."]}, "run_times": {"relaxation_and_ground_state": ["r²SCAN+rVV10 single point (18 atoms, 24 k-points, spin-polarised): 2.1 min on 4 vCPUs (Intel Xeon).", "r²SCAN+rVV10 single point, 29 runs: from 21 s (18 atoms, 80 k-points, light settings) to 14 min (36 atoms, 48 k-points, spin-polarised, light settings) on 16 vCPUs (Intel Xeon), summing to 69 min.", "r²SCAN+rVV10 relaxation, 6 runs: from 77 s (18 atoms, 135 k-points, 4 steps) to 13 min (36 atoms, 30 k-points, spin-polarised, 6 steps) on 16 vCPUs (Intel Xeon), summing to 34 min.", "r²SCAN+rVV10 single point with band energies, 4 runs (36 atoms, spin-polarised): from 3.4 min (40 k-points, bands at 7 k-points) to 6.6 min (40 k-points, bands at 53 k-points) on 16 vCPUs (Intel Xeon), summing to 19 min.", "r²SCAN+rVV10+SOC single point with band energies (36 atoms, 16 k-points, bands at 14 k-points): 66 min on 32 vCPUs (Intel Xeon).", "Together these used 68 vCPU-hours."]}}